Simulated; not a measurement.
{"formula": "Cu3Au", "space_group": "Pm-3m", "property": "the elastic constants, and the bulk, shear and Young's moduli", "method": {"name": "small strains, starting from the crystal as relaxed in r²SCAN", "program": "VASP 6.6.1", "run_in": "r²SCAN", "as_run": ["VASP strained the relaxed crystal, in r²SCAN."], "in_general": "The cell is strained slightly along each independent direction, its atoms are relaxed, and the elastic constants are read from the stresses, in the ground state's own method and magnetic order. The moduli are Hill's means for a dense polycrystal at 0 K. They say how a perfect crystal gives at first, and nothing of when it yields or breaks. Our DFT code, VASP or ABINIT gives the forces and stresses, and our own scripts fit the constants to them. Outside our DFT code they also relax the atoms, and they correct VASP's stress for its cutoff."}, "notes": ["VASP strained the relaxed crystal, in r²SCAN."], "structure": {"cell": {"a": 3.732}, "sites": [["Cu", "3c", 0, 0.5, 0.5], ["Au", "1a", 0, 0, 0]], "relaxed_in": "r²SCAN", "starting_structure": "a measured one from the Crystallography Open Database"}, "values": {"bulk_modulus_in_GPa": 161, "shear_modulus_in_GPa": 51, "Young's_modulus_in_GPa": 139}, "notes_on_the_results": {"notes": ["Elastic constants in GPa (atoms relaxed under strains of about 2%): C₁₁ = 200, C₁₂ = 141, C₄₄ = 74.2.", "A polycrystal, by Hill's mean: bulk modulus 161 GPa, shear modulus 51.3 GPa, Young's modulus 139 GPa, Poisson's ratio 0.36."]}, "run_times": {"this_calculation": ["The learned potential PET-OMat, finite-difference Hessian to precondition DFT's relaxation, 2 runs (4 atoms): 1 s each on 4 vCPUs (AMD EPYC).", "VASP, r²SCAN relaxation in a fixed cell for the elastic constants, 2 runs (4 atoms, 20×20×20 k-mesh, 1 step): 3.6 to 4.1 min each on 32 vCPUs (AMD EPYC).", "Together these used 4.1 vCPU-hours."]}}